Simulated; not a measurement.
{"series": "Core levels after adsorption of WF6 on β-Si₃N₄(0001)", "what_changes": "how the surface is ended", "about": "These values are gathered from the members' own records, and the series may have further members that aren't given here. A pair of members is compared in the methods that have both. The methods disagree on it if two put it in opposite orders, each by more than any stated margin, and it's otherwise too close to tell if one is within that margin. Signs are counted likewise. A percentage is null where the mean size is within the margin. Agreement between methods doesn't show that they're right.", "quantities": [{"quantity": "F 1s binding energy from the clean face's vacuum level, in eV", "methods_and_checks": ["Plane-wave PAW DFT in VASP 6.6.1, as the difference of total energies with and without a core hole, corrected on a surface for the hole's periodic images. Each functional takes the same structure, which r²SCAN+rVV10 in our DFT code relaxed, mostly from a learned potential's proposal. Each element's binding energies are tied to one measured line, so the functionals' agreement on their size shows little, and it's their changes between members that test them. The runs have a frozen core, and on our test molecules r²SCAN's 2p shifts of Al, Si, P and S were on average 6 to 7% larger than all-electron PySCF's, by up to 0.6 eV, and some metals' were off by as large a share or more. A small shift whose initial- and final-state parts nearly cancel can be off by a larger one. A member with unlike atoms of an element gives the sort that its note names. Unless the quantity names an element, that atom can be of another element from one member to the next, as the one that binds comes first. Outside metals each face has its own zero, its vacuum level, so a change of binding energy between faces includes that of their potentials, and spectra wouldn't show it as it stands. Members can differ in their site and coverage, and their own records have the known errors."], "members": [{"member": "β-Si₃N₄(0001) with 6.0 NH₂ and 6.0 NH per nm²", "note": "1s of F in WF6, bonded to W; its own record has a doubt; its sort is unchecked against measurements. Its energy was slow to settle, probably as electrons drifted into a level that the hole pulls down, so every functional's value may include some or all of that transfer. Its values, but for PBEsol's, are from a second start, which stops sooner, with less transfer of electrons, and where a transfer is real the first may be the better.", "r²SCAN": 689.64, "HSE06": 689.65, "PBEsol": 689.58}, {"member": "β-Si₃N₄(0001) with 6.0 OH and 6.0 NH per nm²", "note": "1s of F in WF6, bonded to W; the mean of 1 at 690.31 and 5 at 690.77 in r²SCAN; its own record has a doubt; its sort is unchecked against measurements. At least one line's energy was slow to settle, probably as electrons drifted into a level that the hole pulls down, so every functional's value may include some or all of that transfer.", "r²SCAN": 690.7, "HSE06": 690.72, "PBEsol": 690.66}], "agreement": {"margin": 0.1, "all methods": {"on_each_member's_sign": {"agree": 2, "disagree": 0}, "on_each_pair's_order": {"agree": 1, "disagree": 0}}, "HSE06 against r²SCAN": {"on_each_member's_sign": {"agree": 2, "disagree": 0}, "on_each_pair's_order": {"agree": 1, "disagree": 0}, "mean_difference": 0.015, "mean_absolute_difference_as_percent_of_the_mean_size": 0.0, "mean_absolute_difference_in_changes_between_members_as_percent_of_their_mean_size": 0.9}, "PBEsol against r²SCAN": {"on_each_member's_sign": {"agree": 2, "disagree": 0}, "on_each_pair's_order": {"agree": 1, "disagree": 0}, "mean_difference": -0.05, "mean_absolute_difference_as_percent_of_the_mean_size": 0.0, "mean_absolute_difference_in_changes_between_members_as_percent_of_their_mean_size": 1.9}}}, {"quantity": "shift from free WF6's F bonded to W, in eV", "methods_and_checks": ["Plane-wave PAW DFT in VASP 6.6.1, as the difference of total energies with and without a core hole, corrected on a surface for the hole's periodic images. Each functional takes the same structure, which r²SCAN+rVV10 in our DFT code relaxed, mostly from a learned potential's proposal. Each element's binding energies are tied to one measured line, so the functionals' agreement on their size shows little, and it's their changes between members that test them. The runs have a frozen core, and on our test molecules r²SCAN's 2p shifts of Al, Si, P and S were on average 6 to 7% larger than all-electron PySCF's, by up to 0.6 eV, and some metals' were off by as large a share or more. A small shift whose initial- and final-state parts nearly cancel can be off by a larger one. A member with unlike atoms of an element gives the sort that its note names. Unless the quantity names an element, that atom can be of another element from one member to the next, as the one that binds comes first. Outside metals each face has its own zero, its vacuum level, so a change of binding energy between faces includes that of their potentials, and spectra wouldn't show it as it stands. Members can differ in their site and coverage, and their own records have the known errors."], "members": [{"member": "β-Si₃N₄(0001) with 6.0 NH₂ and 6.0 NH per nm²", "note": "1s of F in WF6, bonded to W; counted from free WF6's F bonded to W; its own record has a doubt; its sort is unchecked against measurements. Its energy was slow to settle, probably as electrons drifted into a level that the hole pulls down, so every functional's value may include some or all of that transfer. Its values, but for PBEsol's, are from a second start, which stops sooner, with less transfer of electrons, and where a transfer is real the first may be the better.", "r²SCAN": -3.76, "HSE06": -3.8, "PBEsol": -3.76}, {"member": "β-Si₃N₄(0001) with 6.0 OH and 6.0 NH per nm²", "note": "1s of F in WF6, bonded to W; the mean of 1 at -3.08 and 5 at -2.62 in r²SCAN; counted from free WF6's F bonded to W; its own record has a doubt; its sort is unchecked against measurements. At least one line's energy was slow to settle, probably as electrons drifted into a level that the hole pulls down, so every functional's value may include some or all of that transfer.", "r²SCAN": -2.7, "HSE06": -2.74, "PBEsol": -2.68}], "agreement": {"margin": 0.1, "all methods": {"on_each_member's_sign": {"agree": 2, "disagree": 0}, "on_each_pair's_order": {"agree": 1, "disagree": 0}}, "HSE06 against r²SCAN": {"on_each_member's_sign": {"agree": 2, "disagree": 0}, "on_each_pair's_order": {"agree": 1, "disagree": 0}, "mean_difference": -0.04, "mean_absolute_difference_as_percent_of_the_mean_size": 1.2, "mean_absolute_difference_in_changes_between_members_as_percent_of_their_mean_size": 0.0}, "PBEsol against r²SCAN": {"on_each_member's_sign": {"agree": 2, "disagree": 0}, "on_each_pair's_order": {"agree": 1, "disagree": 0}, "mean_difference": 0.01, "mean_absolute_difference_as_percent_of_the_mean_size": 0.3, "mean_absolute_difference_in_changes_between_members_as_percent_of_their_mean_size": 1.9}}}, {"quantity": "shift from the substrate's own line, of a surface atom that the species has changed, in eV", "methods_and_checks": ["Plane-wave PAW DFT in VASP 6.6.1, as the difference of total energies with and without a core hole, corrected on a surface for the hole's periodic images. Each functional takes the same structure, which r²SCAN+rVV10 in our DFT code relaxed, mostly from a learned potential's proposal. Each element's binding energies are tied to one measured line, so the functionals' agreement on their size shows little, and it's their changes between members that test them. The runs have a frozen core, and on our test molecules r²SCAN's 2p shifts of Al, Si, P and S were on average 6 to 7% larger than all-electron PySCF's, by up to 0.6 eV, and some metals' were off by as large a share or more. A small shift whose initial- and final-state parts nearly cancel can be off by a larger one. A member with unlike atoms of an element gives the sort that its note names. Unless the quantity names an element, that atom can be of another element from one member to the next, as the one that binds comes first. Outside metals each face has its own zero, its vacuum level, so a change of binding energy between faces includes that of their potentials, and spectra wouldn't show it as it stands. Members can differ in their site and coverage, and their own records have the known errors."], "members": [{"member": "β-Si₃N₄(0001) with 6.0 NH₂ and 6.0 NH per nm²", "note": "1s of surface N bonded to 2 H and Si, and to W of the species; its sort is unchecked against measurements", "r²SCAN": 2.43, "HSE06": 2.52, "PBEsol": 2.26}, {"member": "β-Si₃N₄(0001) with 6.0 OH and 6.0 NH per nm²", "note": "1s of surface N bonded to 2 H and 2 Si; its sort is unchecked against measurements", "r²SCAN": 2.85, "HSE06": 2.88, "PBEsol": 2.65}], "agreement": {"margin": 0.1, "all methods": {"on_each_member's_sign": {"agree": 2, "disagree": 0}, "on_each_pair's_order": {"agree": 1, "disagree": 0}}, "HSE06 against r²SCAN": {"on_each_member's_sign": {"agree": 2, "disagree": 0}, "on_each_pair's_order": {"agree": 1, "disagree": 0}, "mean_difference": 0.06, "mean_absolute_difference_as_percent_of_the_mean_size": 2.3, "mean_absolute_difference_in_changes_between_members_as_percent_of_their_mean_size": 14.3}, "PBEsol against r²SCAN": {"on_each_member's_sign": {"agree": 2, "disagree": 0}, "on_each_pair's_order": {"agree": 1, "disagree": 0}, "mean_difference": -0.185, "mean_absolute_difference_as_percent_of_the_mean_size": 7.0, "mean_absolute_difference_in_changes_between_members_as_percent_of_their_mean_size": 7.1}}}]}